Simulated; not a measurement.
{"formula": "Pb3(AsO4)2", "space_group": "R-3m", "property": "effective masses", "method": {"name": "r²SCAN without spin–orbit coupling or phonons, as the bare bands' conductivity masses, averaged over each edge's carriers at 300 K", "program": "The DFT code and BoltzTraP2 26.3.1", "known_error": "Without spin–orbit coupling, masses in compounds of Tl, Pb, Bi, Po or At can be far off, and in our tests on two lead chalcogenides were about four times the measured ones or more."}, "notes": ["A carrier's mass is the harmonic mean over directions.", "The distance to the next band is the least at one k-point, among the states within 0.1 eV of the edge.", "Spin–orbit coupling on its heavy atoms can change the masses markedly.", "Coordinates of k are in the reciprocal axes of the conventional cell.", "The remaining notes are on the crystal's structure and ground state.", "The gap in r²SCAN is typically 20 to 30% too narrow, by our tests.", "With spin–orbit coupling a gap in r²SCAN is usually too narrow, so it needn't be nearer the real one than the gap without."], "values": {"electron_mass_mₑ": 0.67, "electron_masses_by_direction_mₑ": {"in the ab plane": 0.59, "along c": 0.92}, "electron_density_of_states_mass_mₑ": 2.2, "effective_density_of_conduction_states_at_300_K_per_cm3": 8e+19, "conduction_bottom_at": "near k = (0, 0.45, 0.3)", "distance_to_the_next_conduction_band_eV": 0.81, "hole_mass_mₑ": 1.9, "hole_masses_by_direction_mₑ": {"in the ab plane": 2.6, "along c": 1.3}, "hole_density_of_states_mass_mₑ": 9.3, "effective_density_of_valence_states_at_300_K_per_cm3": 7.1e+20, "valence_top_at": "zone-boundary point k = (0, 0.5, 1)", "distance_to_the_next_valence_band_eV": 0.57}, "structure": {"cell": {"a": 5.658, "c": 20.4}, "sites": [["Pb", "3a", 0, 0, 0], ["Pb", "6c", 0, 0, 0.2069], ["As", "6c", 0, 0, 0.4044], ["O", "6c", 0, 0, 0.3219], ["O", "18h", 0.1703, 0.8297, 0.0989]], "relaxed_in": "r²SCAN", "starting_structure": "a calculated one from the Materials Cloud three-dimensional crystals database, as copied in the data set Massive Atomic Diversity"}, "ground_state": {"method": "r²SCAN", "program": "dft", "energy_above_hull_meV_per_atom": 22, "magnetic_order": "none"}, "notes_on_the_results": {"notes": ["The remaining notes are on the crystal's structure and ground state.", "The crystal lies 22 meV per atom above another structure of this formula, a measured one (COD 8103732) in space group P2_1/c."]}, "run_times": {"this_property": ["r²SCAN single point with band energies, 2 runs (13 atoms, 4×4×4 k-mesh): 6 s (bands at 1 k-point) and 11 s (bands at 40 k-points) on 4 vCPUs (AMD EPYC).", "r²SCAN single point with band energies, 4 runs (13 atoms, 4×4×4 k-mesh): from 8 s (bands at 240 k-points) to 14 s (bands at 320 k-points) on 16 vCPUs (AMD EPYC), summing to 40 s.", "BoltzTraP2, band interpolation and Boltzmann transport (13 atoms, 2 bands, 505 irreducible k-points): 5 s on 4 vCPUs (AMD EPYC).", "Together these used 12 vCPU-minutes."]}}